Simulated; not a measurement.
{"formula": "Rb2Pr2USe6", "space_group": "C2/m", "property": "relaxed structure and formation energy", "method": {"name": "r²SCAN+rVV10", "program": "our DFT code", "known_error": "On compounds of Pa to Cm in our tests, with or without rVV10, it missed over 50 measured formation enthalpies by 0.07 to 0.08 eV per atom and 147 volumes by 2.2% on average. Its competing phases and elements may have used any of our builds. Put on one zero, their energies agreed within 0.13 meV per atom in nine of ten, but about one magnetic run in fifty ended in another state."}, "notes": ["A learned potential took the relaxation's first steps, and DFT finished it. No distortion of lower symmetry was looked for, except any that an order of spins or orbitals brings, so the crystal may be unstable against one.", "The values with spin–orbit coupling rest on a further run, with no atom moved and the spins started along c. All the others leave it out. With Pa to Cm we haven't tested the coupling's effect on the formation energy against measurement, and it can differ much between functionals and between programs.", "The hull is built from a list of measured and predicted phases of these elements, in the same method. Most of those were relaxed by a learned potential and then loosely by DFT, which in a few left the potential's cell as it was.", "A label such as Se1 counts that element's sites, in the structure's order.", "The formation energy is relative to bcc Rb, double hcp Pr, α-U and trigonal Se.", "Our list of phases has no other structure of this formula, so none was compared.", "Pr is calculated as trivalent, with its 4f electrons held in the core, so their moment and levels are left out. Its PAW file is pslibrary's, regenerated with an added f projector that was set by agreement with VASP.", "Holding 4f in the core leaves false steps in formation energy from one lanthanide to the next. The energy above the hull mostly cancels these steps. A frozen 4f shell overstates the lanthanides' contraction. In our r²SCAN tests against measured cells, insulators' volumes were typically 2% too large with Pr or Nd and 1 to 2% too small with Dy to Tm, against 0.5% too large with Y, La or Lu.", "A partly filled 5f shell has several states in r²SCAN, and a calculation can end in one that is up to 0.1 eV per atom above the lowest, with another gap and another ranking of the magnetic orders.", "The moments on uranium are the spins alone, without the orbital moment, which opposes the spin and is usually as large or larger. The real moments on uranium, and their order, may be quite different, or they may vanish.", "Uranium has no stable isotope, so this crystal is radioactive.", "Its gap is called direct or indirect in the zone of the magnetic cell, which is twice as large as the crystal's primitive cell and folds its bands. r²SCAN puts the filled 5f levels of uranium too high and the empty ones too low, so the real gap may be much wider than r²SCAN's.", "In our tests on compounds of Th, Pa and U, spin–orbit coupling's change in the formation energy was up to 0.08 eV per atom more positive in VASP than in our DFT code.", "Its values with spin–orbit coupling are our DFT code's without it, plus the changes that VASP finds in r²SCAN, since our DFT code can't add it with our PAW files that hold 4f electrons in the core.", "r²SCAN+rVV10 can choose the wrong magnetic order, or give one to a crystal that really has none."], "caution": "Some of these results are doubtful; see the notes after them.", "structure": {"cell": {"a": 7.442, "b": 12.847, "c": 8.401, "beta": 107.58}, "sites": [["Rb", "4g", 0, 0.1704, 0], ["Pr", "4h", 0, 0.3335, 0.5], ["U", "2c", 0, 0, 0.5], ["Se", "4i", 0.2505, 0, 0.3024], ["Se", "8j", 0.2275, 0.1607, 0.6985]], "relaxed_in": "r²SCAN+rVV10", "before_relaxation": {"source": "a calculated one from the Alexandria database", "space_group": "C2/m", "cell": {"a": 7.506, "b": 12.884, "c": 8.565, "beta": 107.3}, "sites": [["Rb", "4g", 0, 0.1702, 0], ["Pr", "4h", 0, 0.3336, 0.5], ["U", "2c", 0, 0, 0.5], ["Se", "4i", 0.2502, 0, 0.3064], ["Se", "8j", 0.2257, 0.16, 0.6946]]}}, "values": {"formation_energy_eV_per_atom": -1.868, "energy_above_hull_meV_per_atom": 23, "band_gap_eV": 0.92, "gap_is_direct": false, "least_direct_gap_eV": 0.95, "density_g_per_cm3": 5.05, "volume_Å3_per_atom": 34.8, "magnetic_order_without_4f_moments": "antiferromagnetic", "kind_of_order_is_decided_in_this_method": true, "net_moment_without_4f_moments_μB_per_formula_unit": 0.0, "formation_energy_with_spin_orbit_eV_per_atom": -1.856, "band_gap_with_spin_orbit_eV": 0.85, "dimensions_of_bonding": 3, "is_polar": false, "nearest_neighbours_Å": {"U–Se": 2.85, "Pr–Se": 2.98, "Rb–Se": 3.44}, "neighbours": {"Rb": "6 Se (2 at 3.44, 2 at 3.45 and 2 at 3.48 Å) [RbSe₆ octahedron, angles 73 to 104°]", "Pr": "6 Se (2 at 2.98 and 4 at 2.99 Å) [PrSe₆ octahedron, angles 83 to 95°]", "U": "6 Se (2 at 2.85 and 4 at 2.86 Å) [USe₆ octahedron]", "Se1": "1 U at 2.85 Å, 2 Pr at 2.99 Å and 2 Rb at 3.44 Å", "Se2": "1 U at 2.86 Å, 2 Pr at 2.98 and 2.99 Å and 2 Rb at 3.45 and 3.48 Å"}, "lowest_mixture_of_other_formulas": [{"formula": "RbPrSe2", "space_group": "R-3m", "share_of_atoms": 0.485, "formation_energy_eV_per_atom": -2.016, "structure_is_from": "the Materials Project"}, {"formula": "Rb2U2Se5", "space_group": "Cmce", "share_of_atoms": 0.273, "formation_energy_eV_per_atom": -1.573, "structure_is_from": "Alexandria"}, {"formula": "Pr2USe5", "space_group": "Pnma", "share_of_atoms": 0.242, "formation_energy_eV_per_atom": -1.997, "structure_is_from": "the Materials Project"}], "energy_above_that_mixture_meV_per_atom": 23}, "notes_on_the_results": {"notes": ["Through its 6 Se, Pr shares edges with 3 Pr and 3 U. Through its 6 Se, U shares edges with 6 Pr. That count leaves out Rb.", "In its magnetic order, a distortion strains the crystal by up to 0.2%, which is averaged out in the structure that is given.", "In VASP's r²SCAN, the gap with spin–orbit coupling is 0.73 eV, against 0.80 eV without it."]}, "run_times": {"relaxation_and_ground_state": ["The learned potential PET-OMat, first guess at the structure, which DFT may not use (11 atoms): 6 s on 4 vCPUs (Intel Xeon).", "Our DFT code, r²SCAN+rVV10 single point, 5 runs (11 atoms): from 17 s (32 k-points, light settings) to 47 s (3×3×3 k-mesh, spin-polarised) on 4 vCPUs (Intel Xeon), summing to 2.6 min.", "Our DFT code, r²SCAN+rVV10 single point, 10 runs (spin-polarised): from 9 s (11 atoms, 42 k-points, light settings) to 3.5 min (22 atoms, 64 k-points) on 16 vCPUs (Intel Xeon), summing to 7.4 min.", "Our DFT code, r²SCAN+rVV10 relaxation (11 atoms, 48 k-points, spin-polarised, 6 steps): 2.0 min on 16 vCPUs (Intel Xeon).", "Our DFT code, r²SCAN+rVV10 relaxation (22 atoms, 32 k-points, spin-polarised, 5 steps): 12 min on 32 vCPUs (Intel Xeon).", "Our DFT code, r²SCAN+rVV10 relaxation, with its SCF unconverged (22 atoms, 32 k-points, spin-polarised): 6.1 min on 16 vCPUs (Intel Xeon).", "Our DFT code, r²SCAN+rVV10 single point with band energies, 2 runs (22 atoms, 64 k-points, spin-polarised): 3.6 min (bands at 52 k-points) and 4.3 min (bands at 139 k-points) on 16 vCPUs (Intel Xeon)."]}}